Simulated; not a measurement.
{"stack_from_the_bottom_up": "VSi2(0001) | 7 atomic planes of Ta-terminated rock-salt TaN(111) | VSi2(0001)", "subject": "The electrical resistance and the adhesion of a thin crystalline layer between two conductors, as at the floor of a via in a chip's wiring.", "series": ["Conductors on both sides of 7 atomic planes of Ta-terminated rock-salt TaN(111) (what changes is the conductor, and with it the match of the lattices)", "Liners between two crystals of VSi2(0001) (what changes is the liner, which is one sheet, a film of about 1 nm, or a few such films)"], "method": {"structure": "Plane-wave PAW r²SCAN in our DFT code, at 0 K, with a smooth cutoff centred on 510 eV and no spin–orbit coupling. The slab has 139 atoms and 55 Å², with vacuum beyond it and a dipole correction. Its crystals share one plane lattice, at which each bulk was relaxed along the normal. Each lead's outer planes keep that bulk's spacing, and the upper ones move as one block. The rest was relaxed with 16 k-points in the plane and 0.2 eV of Gaussian smearing, with spin. The candidate forms were ranked without spin, and only the lowest few were tried with it.", "search": "The learned potentials PET-MAD-XS and PET-MAD proposed forms, in 630 relaxations and short anneals. Those varied each crystal's translation and twin, and the number of each lead's atoms at its face (by whole formula units), which come from or go to its bulk. 2 of 2 independent searches ended within 0.01 J/m² of PET-MAD's lowest. r²SCAN relaxed 3 forms, and the lowest that kept both leads' crystals whole is given. The faces, their terminations and orientation, and the repeat were chosen, and not searched. The interfaces were kept sharp, so mixing and reaction weren't tried. A separate search, which let N move, follows the structure.", "resistance": "Landauer transmission at zero bias between two semi-infinite perfect crystals, from plane-wave PAW DFT in our DFT code, in r²SCAN, PBEsol and LAK (the meta-GGA of Lebeda, Aschebrock and Kümmel), all on one structure. The junction's potential comes from a slab of 301 atoms, with about 15 Å or more of each crystal, k-points that span 38 Å or more, a Gaussian smearing of 0.1 eV and no search for lower electronic states. Each crystal's potential comes from a bulk run of its own. The plane waves fade out smoothly around 510 eV in r²SCAN, 480 eV in PBEsol and 570 eV in LAK. The conductance per area, G, is averaged over the electrons' energies at 300 K, with the atoms at rest, and is summed over 100 inequivalent k-points in r²SCAN, on a fixed mesh of 14×14. With G₁ and G₂ the perfect crystals' ballistic conductances, the specific resistance is 1/G − (1/G₁ + 1/G₂)/2, a formula that takes the arriving electrons' directions to be randomised. 1 fΩ m² is 10⁻¹⁵ Ω m².", "adhesion": "The work of adhesion parts two materials. A bare lead is left with a perfect, pure face, for which any atoms come from or go to its bulk, and a film stays on its other side. Each half keeps the stack's plane lattice, and was shaken and relaxed by r²SCAN, with no search for reconstructions. The energies are single points with 28 k-points and 0.15 eV of smearing, extrapolated to none, each with a search for lower electronic states, which tries other magnetic orders in r²SCAN only. PBEsol and RPBE use r²SCAN's structures, scaled evenly to their own mean volume of the two leads."}, "checks_and_errors": {"resistance": "This method missed its lab check. On sharp joins of 27 pairs of elemental metals, the main method differed from the resistances measured in cold, mostly sputtered multilayers by a factor of 1.8 on average, with 16 too high, and several off by over threefold. A magnet counted by a quarter of the sum of its two spins' resistances. Without the 4 pairs that mix most in those samples the mean factor was 1.6. Where two pairs' measurements differ by over 75%, it ordered them rightly 83% of the time. Through a layer of h-BN it was many orders of magnitude under the one measurement, whose transferred sheet may not have been in clean contact. We found no usable measurement for a conducting liner, a residue or a compound's join. As a second code, SIESTA with TBtrans repeated 88 of our smaller junctions in PBEsol, on the same structures and by the same formula. Of those, 53 had a liner or residue, and 81 were drawn at random. It gave no result on 2 more. It hadn't finished 2 more. Our DFT code's whole resistance differed from SIESTA's by a median 1.9%, and by at most 17%.", "adhesion": "Works of adhesion missed our lab check, on 12 similar pairs, nearly all with Cu. Clean cells at 0 K differed from the measurements, most of which were made hot, by 99% of their size on average (10 too high).", "our_tests_of_these_stacks": "In 12 stacks, longer leads with refined k-points moved the resistance by under 4%, but by 9% through graphene. In eight, denser k-points moved the work by under 1%. Relaxing 4 Å more of each lead moved the work by up to 3%, and the resistance by up to 4% in six joins and by 5, 9 and 21% through three crystalline films. In 11 such stacks drawn at random, a search of twice the effort from another seed found a form over 0.01 J/m² lower once, by 0.08 J/m². The match matters more: Mo(001) | TiN(001) | Mo(001) had about three times the resistance and twice the adhesion with Mo[100] along TiN[110], atom for atom, as with their cube axes aligned, at 8:9 cells. ", "limits": "The film has no vacancies or grain boundaries, and its atoms are at rest, so it lacks a real film's own resistivity, and its resistance needn't rise with its thickness. A real liner is often amorphous, off its formula or oxidised. A small repeat has no widely spaced misfit dislocations, and fixes the crystals' orientation and strain. The given work keeps TaN's Ta face ideal, both in the stack and bare, though the bare face is only a local minimum. "}, "layers_in_r²SCAN": {"lower VSi2": {"crystal": "C40", "surface_cells": 3, "principal_strains_in_the_plane_percent": [1.6, 1.6], "strain_along_the_normal_percent": -0.5}, "TaN": {"crystal": "rock salt", "surface_cells": 7, "principal_strains_in_the_plane_percent": [-3.1, -3.1], "height_from_its_lowest_atom_to_its_highest_A": 8.26, "mean_and_largest_distance_of_an_atom_from_its_crystal's_site_A": [0.15, 0.22], "least_angle_between_its_closest_rows_of_metal_or_Si_atoms_and_those_of_the_crystal_below_deg": 18}, "upper VSi2": {"crystal": "C40", "surface_cells": 3, "principal_strains_in_the_plane_percent": [1.6, 1.6], "strain_along_the_normal_percent": -0.5, "least_angle_between_its_closest_rows_of_metal_or_Si_atoms_and_those_of_the_crystal_below_deg": 18}, "atoms_added_to_the_lower_and_the_upper_lead's_perfect_face": [0, 0]}, "resistance": {"by_method": {"r²SCAN": {"specific_resistance_fOhm_m2": 5.67, "conductance_per_fOhm_m2": 0.1198, "perfect_crystal's_ballistic_conductance_per_fOhm_m2": 0.374, "percent_of_channels_reflected": 68.0, "change_in_the_resistance_on_every_other_k_point_percent": 2.7}, "PBEsol": {"specific_resistance_fOhm_m2": 4.82, "conductance_per_fOhm_m2": 0.1372, "perfect_crystal's_ballistic_conductance_per_fOhm_m2": 0.405, "percent_of_channels_reflected": 66.1, "change_in_the_resistance_on_every_other_k_point_percent": 1.4}, "LAK": {"specific_resistance_fOhm_m2": 6.26, "conductance_per_fOhm_m2": 0.1107, "perfect_crystal's_ballistic_conductance_per_fOhm_m2": 0.36, "percent_of_channels_reflected": 69.3, "change_in_the_resistance_on_every_other_k_point_percent": 5.0}}, "range_across_methods_as_percent_of_their_mean": 25.7, "what_it_adds_to_a_via_of_10_by_10_nm_in_r²SCAN_ohm": 56.7}, "adhesion": {"lower VSi2 | TaN": {"work_of_adhesion_J_m2": {"r²SCAN": 4.68, "PBEsol": 5.02, "RPBE": 4.17}, "work_functions_of_the_parted_faces_in_r²SCAN_eV": {"lower half": 4.07, "upper half": 5.13}}, "TaN | upper VSi2": {"work_of_adhesion_J_m2": {"r²SCAN": 4.67, "PBEsol": 5.0, "RPBE": 4.16}, "work_functions_of_the_parted_faces_in_r²SCAN_eV": {"lower half": 5.14, "upper half": 4.07}}}, "with_copper_for_comparison": {"Cu(111) | 7 atomic planes of Ta-terminated rock-salt TaN(111) | Cu(111)": {"specific_resistance_fOhm_m2": {"r²SCAN": 2.15, "PBEsol": 2.08, "LAK": 2.22}, "least_work_of_adhesion_J_m2": {"r²SCAN": 4.02, "PBEsol": 4.27, "RPBE": 3.26}, "notes": ["These values are for the TaN's ideal Ta face. The lowest form that we found with N moved out from beneath such a face (2 N at the lower face and 2 N at the upper face, where each plane has 9 sites) is 0.63 J/m² lower in r²SCAN (8% of the two interfaces' summed works). Its resistance in fΩ m² is 3.26 in r²SCAN, 3.02 in PBEsol and 3.39 in LAK. Parting that form where it has such N takes 3.08 and 3.06 J/m² in r²SCAN, counted to bare TaN that keeps the moved N, and not to the ideal bare face, which mostly lies higher. That form also has the other twin and another number of atoms at a conductor's face."]}}, "bonds_and_charges_in_r²SCAN": {"lower VSi2 | TaN": {"spacing_of_the_two_first_layers_A": 2.25, "their_ranges_of_heights_A": [0.44, 0.18], "pairs_of_the_two_materials": {"Si-N": {"shortest_A": 3.56}, "Si-Ta": {"shortest_A": 2.46, "within_3.07_A": {"per_nm2": 23.6, "mean_A": 2.7}}, "V-N": {"shortest_A": 3.68}, "V-Ta": {"shortest_A": 2.58, "within_3.48_A": {"per_nm2": 18.2, "mean_A": 3.03}}}, "atoms_at_the_interface": {"lower VSi2": {"Si": {"atoms": 6, "mean_bader_charge_e": -0.64, "mean_hirshfeld_moment_muB": 0.0}, "V": {"atoms": 3, "mean_bader_charge_e": 0.75, "mean_hirshfeld_moment_muB": 0.04}}, "TaN": {"Ta": {"atoms": 7, "mean_bader_charge_e": 1.09, "mean_hirshfeld_moment_muB": 0.0}}}}, "TaN | upper VSi2": {"spacing_of_the_two_first_layers_A": 2.26, "their_ranges_of_heights_A": [0.2, 0.44], "pairs_of_the_two_materials": {"N-Si": {"shortest_A": 3.59}, "N-V": {"shortest_A": 3.67}, "Ta-Si": {"shortest_A": 2.46, "within_3.07_A": {"per_nm2": 23.6, "mean_A": 2.7}}, "Ta-V": {"shortest_A": 2.56, "within_3.48_A": {"per_nm2": 18.2, "mean_A": 3.03}}}, "atoms_at_the_interface": {"TaN": {"Ta": {"atoms": 7, "mean_bader_charge_e": 1.09, "mean_hirshfeld_moment_muB": 0.0}}, "upper VSi2": {"V": {"atoms": 3, "mean_bader_charge_e": 0.75, "mean_hirshfeld_moment_muB": 0.03}, "Si": {"atoms": 6, "mean_bader_charge_e": -0.63, "mean_hirshfeld_moment_muB": 0.0}}}}, "the leads' deeper relaxed planes": {"lower VSi2": {"Si": {"atoms": 12, "mean_bader_charge_e": -0.44, "mean_hirshfeld_moment_muB": 0.0}, "V": {"atoms": 6, "mean_bader_charge_e": 0.89, "mean_hirshfeld_moment_muB": 0.12}}, "upper VSi2": {"V": {"atoms": 6, "mean_bader_charge_e": 0.89, "mean_hirshfeld_moment_muB": 0.12}, "Si": {"atoms": 12, "mean_bader_charge_e": -0.44, "mean_hirshfeld_moment_muB": 0.0}}}, "net_bader_charge_e_per_nm2": {"lower VSi2": -2.8, "TaN": 5.5, "upper VSi2": -2.7}}, "notes": ["These values are for the TaN's ideal Ta face. The lowest form that we found with N moved out from beneath such a face (1 N at the lower face and 1 N at the upper face, where each plane has 7 sites) is 0.17 J/m² lower in r²SCAN (1.8% of the two interfaces' summed works). Its resistance in fΩ m² is 6.93 in r²SCAN, 6.36 in PBEsol and 7.15 in LAK. Parting that form where it has such N takes 4.00 and 4.03 J/m² in r²SCAN, counted to bare TaN that keeps the moved N, and not to the ideal bare face, which mostly lies higher.", "r²SCAN found moments of up to 1.6 μB in the stack, 1.6 μB in the lower half of cut 1, 1.6 μB in the upper half of cut 1, 1.6 μB in the lower half of cut 2 and 1.6 μB in the upper half of cut 2, counting the slab's far faces.", "PBEsol found moments of up to 1.1 μB in the stack, 1.1 μB in the lower half of cut 1, 1.1 μB in the upper half of cut 1, 1.1 μB in the lower half of cut 2 and 1.1 μB in the upper half of cut 2, counting the slab's far faces.", "RPBE found moments of up to 1.4 μB in the stack, 1.4 μB in the lower half of cut 1, 1.4 μB in the upper half of cut 1, 1.4 μB in the lower half of cut 2 and 1.4 μB in the upper half of cut 2, counting the slab's far faces."], "structure": {"about": "The relaxed slab. Its first 18 atoms and its next 18 are perfect crystal, which the lower and the upper lead continue.", "cell_A": [[7.9723, 0.0, 0.0], [-3.9862, 6.9042, 0.0], [0.0, 0.0, 43.0]], "atoms_A": [["Si", -0.647, 3.422, 8.598], ["Si", 3.339, 1.12, 8.598], ["Si", 3.339, 5.723, 8.598], ["Si", 0.647, 1.181, 8.598], ["Si", 0.647, 5.784, 8.598], ["Si", 4.633, 3.482, 8.598], ["V", -1.993, 5.754, 8.598], ["V", 1.993, 3.452, 8.598], ["V", 5.979, 1.151, 8.598], ["Si", 4.633, 5.723, 6.5], ["Si", 0.647, 3.422, 6.5], ["Si", 4.633, 1.12, 6.5], ["Si", -0.647, 5.784, 6.5], ["Si", 3.339, 3.482, 6.5], ["Si", -0.647, 1.181, 6.5], ["V", -1.993, 3.452, 6.5], ["V", 1.993, 1.151, 6.5], ["V", 1.993, 5.754, 6.5], ["V", -1.136, 5.321, 33.764], ["V", 6.836, 0.719, 33.764], ["V", 2.85, 3.02, 33.764], ["Si", 4.144, 5.321, 33.764], ["Si", 4.144, 0.719, 33.764], ["Si", 0.157, 3.02, 33.764], ["Si", 1.556, 0.719, 33.764], ["Si", 5.542, 3.02, 33.764], ["Si", 1.556, 5.321, 33.764], ["V", 0.857, 1.869, 35.862], ["V", 4.843, 4.171, 35.862], ["V", 0.857, 6.472, 35.862], ["Si", 3.497, 6.442, 35.862], ["Si", 3.497, 1.839, 35.862], ["Si", -0.489, 4.141, 35.862], ["Si", -1.783, 6.502, 35.862], ["Si", 6.189, 1.9, 35.862], ["Si", 2.203, 4.201, 35.862], ["Si", -0.649, 3.456, 14.591], ["Si", 3.238, 1.152, 15.034], ["Si", 3.303, 5.767, 15.0], ["Si", 0.73, 1.373, 14.975], ["Si", 0.521, 5.704, 14.998], ["Si", 4.815, 3.262, 14.951], ["V", -2.042, 5.64, 14.878], ["V", 1.967, 3.569, 14.909], ["V", 6.11, 1.113, 14.864], ["Si", 4.627, 5.742, 12.81], ["Si", 0.751, 3.444, 12.708], ["Si", 4.618, 1.089, 12.844], ["Si", -0.674, 5.783, 12.796], ["Si", 3.375, 3.492, 12.854], ["Si", -0.612, 1.192, 12.787], ["V", 5.943, 3.45, 12.715], ["V", 2.005, 1.153, 12.819], ["V", 1.985, 5.77, 12.833], ["Si", 5.267, 4.624, 10.683], ["Si", 1.312, 2.276, 10.677], ["Si", 5.285, 0.003, 10.714], ["Si", 2.693, 0.006, 10.701], ["Si", 2.687, 4.604, 10.714], ["Si", -1.291, 2.288, 10.686], ["V", -0.001, -0.003, 10.689], ["V", -0.004, 4.61, 10.686], ["V", 3.989, 2.304, 10.709], ["Ta", 1.664, 5.418, 17.233], ["Ta", 4.463, 4.541, 17.089], ["Ta", -0.67, 3.47, 17.051], ["Ta", 2.103, 2.395, 17.232], ["Ta", 5.021, 1.562, 17.164], ["Ta", -0.121, 0.442, 17.175], ["Ta", -1.142, 6.432, 17.203], ["N", 1.008, 3.785, 18.453], ["N", 3.893, 2.892, 18.372], ["N", 6.77, 1.862, 18.474], ["N", 1.566, 0.723, 18.634], ["N", 0.465, 6.708, 18.6], ["N", 3.284, 5.74, 18.645], ["N", -1.783, 4.714, 18.493], ["Ta", -0.105, 4.922, 19.917], ["Ta", 2.744, 3.917, 19.863], ["Ta", 5.529, 3.015, 19.893], ["Ta", 0.506, 2.267, 19.9], ["Ta", 3.335, 1.294, 19.85], ["Ta", 6.072, 0.318, 19.846], ["Ta", -2.964, 5.885, 19.886], ["N", -0.836, 3.308, 21.323], ["N", 2.105, 2.351, 21.367], ["N", 4.906, 1.414, 21.365], ["N", -0.085, 0.461, 20.975], ["N", -1.24, 6.445, 21.002], ["N", 1.678, 5.44, 21.009], ["N", 4.36, 4.336, 21.283], ["Ta", -1.866, 4.841, 22.477], ["Ta", 0.923, 3.86, 22.421], ["Ta", 3.785, 2.759, 22.62], ["Ta", 6.723, 1.553, 22.512], ["Ta", 1.471, 0.574, 22.479], ["Ta", 0.36, 6.497, 22.45], ["Ta", 3.241, 5.817, 22.472], ["N", 5.566, 3.031, 23.727], ["N", 0.359, 2.075, 23.765], ["N", 3.248, 1.069, 23.766], ["N", 6.006, 0.014, 23.914], ["N", -3.013, 5.907, 23.934], ["N", -0.199, 4.986, 23.932], ["N", 2.591, 4.099, 23.807], ["Ta", 4.328, 4.255, 25.14], ["Ta", -0.856, 3.349, 25.228], ["Ta", 1.986, 2.375, 25.111], ["Ta", 4.96, 1.424, 25.204], ["Ta", -0.166, 0.324, 25.168], ["Ta", -1.264, 6.39, 25.206], ["Ta", 1.489, 5.305, 25.307], ["V", -1.118, 5.201, 27.474], ["V", 6.708, 0.716, 27.498], ["V", 2.92, 3.097, 27.469], ["Si", 4.051, 5.418, 27.369], ["Si", 4.107, 0.514, 27.413], ["Si", 0.425, 3.058, 27.383], ["Si", 1.468, 0.785, 27.326], ["Si", 5.45, 3.012, 27.361], ["Si", 1.537, 5.32, 27.767], ["V", 0.854, 1.858, 29.534], ["V", 4.849, 4.19, 29.541], ["V", 0.834, 6.511, 29.644], ["Si", 3.488, 6.461, 29.569], ["Si", 3.497, 1.802, 29.508], ["Si", -0.474, 4.135, 29.568], ["Si", -1.801, 6.503, 29.523], ["Si", 6.182, 1.925, 29.542], ["Si", 2.255, 4.13, 29.656], ["V", -3.13, 6.474, 31.667], ["V", 4.844, 1.865, 31.653], ["V", 0.853, 4.167, 31.677], ["Si", -1.785, 4.142, 31.651], ["Si", 2.211, 6.443, 31.679], ["Si", 2.208, 1.84, 31.649], ["Si", -0.487, 1.896, 31.652], ["Si", 3.534, 4.197, 31.683], ["Si", -0.522, 6.501, 31.675]]}, "forms_with_N_moved_into_an_interface": {"method": "A separate search moved N from the plane just beneath either Ta face into the interface, and left vacancies. An N counts as moved if it ends beyond the outer Ta plane's mean height. In 270 relaxations, the learned potentials PET-MAD-XS and PET-MAD varied how many moved, their places and the crystals' translation. r²SCAN relaxed their lowest form for 3 counts of moved N. The share between the two faces is the potentials' choice, and an energy covers both. N wasn't taken from deeper planes or dissolved in a neighbour, so a lower form may well exist, and no barrier was calculated. The single points, transmissions and partings are made as for the given form, and the last two only where this one is lower.", "r²SCAN_energy_over_the_lowest_ideal_form_on_the_relaxations'_k_points_J_m2": {"1 N at the lower face and 0 at the upper": -0.07, "1 N at the lower face and 1 at the upper": -0.17, "1 N at the lower face and 2 at the upper": -0.04}, "the_lowest": {"form": "At lower VSi2 | TaN, 1 N, for a plane's 7, lies 1.0 Å beyond the mean height of the TaN's outer Ta plane, and 1.9 Å from the nearest atom (Si) of the other material. At TaN | upper VSi2, 1 N, for a plane's 7, lies 1.0 Å beyond the mean height of the TaN's outer Ta plane, and 1.9 Å from the nearest atom (Si) of the other material.", "single_point_energy_over_the_given_form_J_m2": {"r²SCAN": -0.17, "PBEsol": -0.28, "RPBE": -0.28}, "specific_resistance_fOhm_m2": {"r²SCAN": 6.93, "PBEsol": 6.36, "LAK": 7.15}, "work_of_adhesion_with_the_moved_N_left_on_the_TaN_J_m2": {"lower VSi2 | TaN": {"r²SCAN": 4.0, "PBEsol": 4.44, "RPBE": 3.53}, "TaN | upper VSi2": {"r²SCAN": 4.03, "PBEsol": 4.47, "RPBE": 3.56}}, "notes": ["Its work is counted to a bare face that keeps that N, whereas the given form's is counted to the ideal one. So it can be the smaller though this stack is lower, and a cut that takes the N from the TaN wasn't tried.", "The TaN's distortion and the other material's face can change too, so the changes in energy and resistance needn't be the moved N's alone.", "r²SCAN gives this form or the given one moments, in separate searches, so part of their difference may be one of magnetic state."], "structure": {"about": "The relaxed slab. Its first 18 atoms and its next 18 are perfect crystal, which the lower and the upper lead continue.", "cell_A": [[7.9723, 0.0, 0.0], [-3.9862, 6.9042, 0.0], [0.0, 0.0, 43.0]], "atoms_A": [["Si", -0.647, 3.422, 8.598], ["Si", 3.339, 1.12, 8.598], ["Si", 3.339, 5.723, 8.598], ["Si", 0.647, 1.181, 8.598], ["Si", 0.647, 5.784, 8.598], ["Si", 4.633, 3.482, 8.598], ["V", -1.993, 5.754, 8.598], ["V", 1.993, 3.452, 8.598], ["V", 5.979, 1.151, 8.598], ["Si", 4.633, 5.723, 6.5], ["Si", 0.647, 3.422, 6.5], ["Si", 4.633, 1.12, 6.5], ["Si", -0.647, 5.784, 6.5], ["Si", 3.339, 3.482, 6.5], ["Si", -0.647, 1.181, 6.5], ["V", -1.993, 3.452, 6.5], ["V", 1.993, 1.151, 6.5], ["V", 1.993, 5.754, 6.5], ["V", -1.191, 5.211, 33.724], ["V", 6.782, 0.608, 33.724], ["V", 2.796, 2.91, 33.724], ["Si", 4.089, 5.211, 33.724], ["Si", 4.089, 0.608, 33.724], ["Si", 0.103, 2.91, 33.724], ["Si", 1.502, 0.608, 33.724], ["Si", 5.488, 2.91, 33.724], ["Si", 1.502, 5.211, 33.724], ["V", 0.802, 1.759, 35.821], ["V", 4.789, 4.06, 35.821], ["V", 0.802, 6.362, 35.821], ["Si", 3.442, 6.332, 35.821], ["Si", 3.442, 1.729, 35.821], ["Si", -0.544, 4.03, 35.821], ["Si", -1.838, 6.392, 35.821], ["Si", 6.135, 1.789, 35.821], ["Si", 2.149, 4.091, 35.821], ["Si", -0.689, 3.531, 14.746], ["Si", 3.255, 0.996, 15.068], ["Si", 3.323, 5.713, 15.026], ["Si", 0.696, 1.334, 14.991], ["Si", 0.703, 5.857, 14.995], ["Si", 4.563, 3.117, 14.842], ["V", -2.05, 5.745, 14.794], ["V", 1.942, 3.531, 14.93], ["V", 6.111, 1.146, 14.835], ["Si", 4.6, 5.721, 12.789], ["Si", 0.692, 3.428, 12.752], ["Si", 4.618, 1.113, 12.813], ["Si", -0.635, 5.78, 12.789], ["Si", 3.324, 3.49, 12.792], ["Si", -0.607, 1.181, 12.798], ["V", 5.953, 3.437, 12.765], ["V", 1.999, 1.118, 12.818], ["V", 2.0, 5.768, 12.827], ["Si", 5.281, 4.612, 10.692], ["Si", 1.308, 2.289, 10.69], ["Si", 5.288, 0.001, 10.707], ["Si", 2.687, -0.001, 10.703], ["Si", 2.68, 4.608, 10.695], ["Si", -1.296, 2.292, 10.698], ["V", 0.005, -0.002, 10.693], ["V", 0.001, 4.6, 10.688], ["V", 3.984, 2.304, 10.7], ["Ta", 1.719, 5.141, 17.275], ["Ta", 4.577, 4.245, 17.152], ["Ta", -0.505, 3.102, 17.289], ["Ta", 2.251, 2.188, 17.241], ["Ta", 5.151, 1.258, 17.209], ["Ta", 0.027, 0.171, 17.203], ["Ta", -1.005, 6.141, 17.313], ["N", 1.231, 3.489, 18.609], ["N", 3.989, 2.542, 18.458], ["N", 6.885, 1.481, 18.566], ["N", 1.747, 0.545, 18.569], ["N", 0.64, 6.577, 18.672], ["N", 3.389, 5.477, 18.615], ["N", -1.533, 4.501, 16.215], ["Ta", -0.066, 4.793, 19.711], ["Ta", 2.97, 3.756, 19.923], ["Ta", 5.725, 2.94, 19.75], ["Ta", 0.658, 1.873, 19.962], ["Ta", 3.369, 1.033, 19.974], ["Ta", 2.346, 6.875, 19.985], ["Ta", -2.697, 5.634, 19.653], ["N", -0.535, 3.251, 21.188], ["N", 2.161, 2.401, 21.345], ["N", 5.152, 1.244, 21.171], ["N", 0.201, 0.087, 20.987], ["N", -1.088, 6.165, 21.134], ["N", 1.686, 5.147, 21.097], ["N", 4.69, 4.265, 21.246], ["Ta", -1.544, 4.611, 22.631], ["Ta", 1.06, 3.745, 22.687], ["Ta", 4.005, 2.554, 22.338], ["Ta", 6.965, 1.47, 22.333], ["Ta", 1.702, 0.617, 22.369], ["Ta", 0.613, 6.452, 22.579], ["Ta", 3.407, 5.639, 22.413], ["N", 5.736, 2.84, 23.655], ["N", 0.518, 1.906, 23.761], ["N", 3.435, 1.041, 23.733], ["N", 6.336, 0.03, 23.833], ["N", -2.822, 5.91, 23.762], ["N", 0.114, 4.989, 26.111], ["N", 2.965, 3.901, 23.707], ["Ta", 4.638, 4.2, 25.069], ["Ta", -0.633, 3.279, 25.133], ["Ta", 2.209, 2.282, 25.046], ["Ta", 5.16, 1.289, 25.149], ["Ta", 0.063, 0.251, 25.145], ["Ta", -1.011, 6.265, 24.998], ["Ta", 1.865, 5.227, 25.076], ["V", -1.279, 5.169, 27.512], ["V", 6.683, 0.583, 27.417], ["V", 2.855, 3.007, 27.458], ["Si", 4.008, 5.278, 27.316], ["Si", 4.046, 0.615, 27.372], ["Si", 0.345, 2.668, 27.411], ["Si", 1.593, 0.6, 27.296], ["Si", 5.463, 2.946, 27.295], ["Si", 1.373, 5.147, 27.589], ["V", 0.805, 1.73, 29.56], ["V", 4.803, 4.076, 29.497], ["V", 0.783, 6.387, 29.542], ["Si", 3.435, 6.347, 29.507], ["Si", 3.445, 1.712, 29.508], ["Si", -0.529, 3.995, 29.504], ["Si", -1.868, 6.417, 29.527], ["Si", 6.125, 1.794, 29.503], ["Si", 2.186, 4.06, 29.59], ["V", -3.19, 6.364, 31.63], ["V", 4.792, 1.756, 31.622], ["V", 0.799, 4.057, 31.63], ["Si", -1.835, 4.038, 31.608], ["Si", 2.149, 6.336, 31.622], ["Si", 2.159, 1.732, 31.632], ["Si", -0.556, 1.788, 31.622], ["Si", 3.469, 4.085, 31.633], ["Si", -0.554, 6.384, 31.627]]}}}, "run_times": ["r²SCAN relaxation of a bulk crystal, in our DFT code (9 atoms): 9 s on 16 vCPUs (AMD EPYC).", "r²SCAN relaxation of a bulk crystal, in our DFT code (2 atoms): 6 s on 8 vCPUs (AMD EPYC).", "r²SCAN relaxation of the bulk crystals on their common plane lattice, in our DFT code (9 atoms): 49 s on 16 vCPUs (AMD EPYC).", "search for the stack's forms with the learned potentials PET-MAD-XS and PET-MAD, 2 runs (139 atoms): 1,692 to 1,970 s each on 16 vCPUs (AMD EPYC).", "r²SCAN relaxation of the stack, in our DFT code, 3 runs (139 atoms): 1,881 to 3,417 s each on 16 vCPUs (AMD EPYC, Intel Xeon).", "r²SCAN single point, in our DFT code, 11 runs (94 to 139 atoms): 65 to 157 s each on one H100.", "r²SCAN relaxation of the stack, in our DFT code, 5 runs (139 atoms): 47 to 62 s each on one H100.", "r²SCAN relaxation of one of the parted halves, in our DFT code, 6 runs (45 to 94 atoms): 81 to 1,497 s each on 16 vCPUs (AMD EPYC, Intel Xeon).", "r²SCAN single point, in our DFT code, 6 runs (45 atoms): 464 to 938 s each on 16 vCPUs (AMD EPYC, Intel Xeon).", "PBEsol relaxation of a bulk crystal, in our DFT code (9 atoms): 20 s on 16 vCPUs (Intel Xeon).", "PBEsol single point, in our DFT code, 3 runs (45 atoms): 152 to 183 s each on 16 vCPUs (AMD EPYC, AMD EPYC 9755, Intel Xeon).", "RPBE relaxation of a bulk crystal, in our DFT code (9 atoms): 18 s on 16 vCPUs (AMD EPYC).", "RPBE single point, in our DFT code, 3 runs (45 atoms): 153 to 176 s each on 16 vCPUs (AMD EPYC, Intel Xeon, Intel Xeon 6975P-C).", "r²SCAN single point, in our DFT code, in which at least one calculation stopped for want of memory, 4 runs: 409 to 611 s each on 16 vCPUs (AMD EPYC, Intel Xeon).", "r²SCAN single point, in our DFT code (94 atoms): 1,483 s on 32 vCPUs (Intel Xeon).", "r²SCAN relaxation of one of the parted halves, in our DFT code, 8 runs (45 to 94 atoms): 15 to 37 s each on one H100.", "PBEsol single point, in our DFT code (94 atoms): 266 s on 32 vCPUs (AMD EPYC).", "RPBE single point, in our DFT code, 6 runs (94 to 139 atoms): 25 to 43 s each on one H100.", "PBEsol single point, in our DFT code, 5 runs (94 to 139 atoms): 24 to 37 s each on one H100.", "r²SCAN transmission in our DFT code, 2 runs (301 atoms): 128 to 139 s each on one H100.", "PBEsol transmission in our DFT code, 2 runs (301 atoms): 131 to 141 s each on one H100.", "LAK transmission in our DFT code, 2 runs (301 atoms): 154 to 202 s each on one H100.", "search for forms with N moved into an interface with the learned potentials PET-MAD-XS and PET-MAD (139 atoms): 466 s on 16 vCPUs (Intel Xeon)."]}